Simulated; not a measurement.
{"formula": "Y4Pt5Zn", "space_group": "C2/m", "property": "orbital make-up of the electronic states", "method": {"name": "r²SCAN, with Löwdin's projections of the states", "program": "our DFT code", "known_error": "In our tests on 61 crystals, our DFT code and VASP agreed within 0.05 eV on a centre and 1 point on a share nine times in ten, but another choice of orbitals often changes a share by 10 to 60% of itself, and typically moves a centre by 0.1 eV, or by 0.3 for an early metal's d and 0.7 for a metal's p."}, "notes": ["Our DFT code projects the states on free atoms' orbitals, made orthogonal by Löwdin's method, and our own script averages over energy, so counts and shares are approximate.", "A shell's centre is the mean energy of the middle 80% of its filled states, over all its element's atoms, and its marks are the means around their 10% and 90% points. Its count includes its share of the bonds, so a formally empty shell has one too.", "In our tests against measurement (in arXiv:1505.05245 and arXiv:2007.11150), r²SCAN put the d states of Zn and Cd 1.6 to 3.2 eV too high.", "Energies are from the Fermi level, and states are counted down to −12 eV, or −17 for Y 4d and Zn 3d. A shell may have gaps between its marks, so its centre is a mean and needn't be a level. Weight in a distant band can pull a mark far out, and the centre too.", "Densities of states are of both spins, and are converged to about 5%, except beside narrow peaks and in dips. Those at the Fermi level are averaged over about 0.1 eV, so beside a steep edge they take in its tail.", "The rest of the states lies in shells that aren't named, such as most elements' outer s, or in no orbital, as between the atoms. Most metals' empty p shells aren't projected on, so their neighbours' counts and shares take in part of that weight.", "The d shell of Y is wide enough to take in part of the neighbours' states, so its weight in the filled states and at the Fermi level can be too high.", "These states are calculated without spin–orbit coupling, which would split Pt 5d."], "values": {"filled_shells": {"Y 4d": {"electrons_per_atom": 2.0, "centre_eV": -2.89, "lower_mark_eV": -5.2, "upper_mark_eV": -0.4}, "Pt 5d": {"electrons_per_atom": 9.1, "centre_eV": -3.39, "lower_mark_eV": -4.8, "upper_mark_eV": -2.0}, "Zn 3d": {"electrons_per_atom": 10.0, "centre_eV": -7.4, "lower_mark_eV": -7.6, "upper_mark_eV": -6.8}}, "states_at_the_fermi_level_per_eV_per_atom": 0.45, "mean_states_per_eV_per_atom_in_ranges_from_the_fermi_level": {"−1.5 to 0 eV": 0.37, "−0.3 to 0 eV": 0.4, "0 to 0.3 eV": 0.52, "0 to 1.5 eV": 0.62}, "shares_at_the_fermi_level_percent": {"Y 4d": 52, "Pt 5d": 14, "the rest": 33}, "states_at_the_fermi_level_per_eV_per_atom_of_its_element": {"Y 4d": 0.59, "Pt 5d": 0.13, "Zn 3d": 0.014}}, "structure": {"cell": {"a": 17.177, "b": 4.333, "c": 5.59, "beta": 101.08}, "sites": [["Y", "4i", 0.1724, 0, 0.8179], ["Y", "4i", 0.3898, 0, 0.7341], ["Pt", "2a", 0, 0, 0], ["Pt", "4i", 0.2307, 0, 0.3375], ["Pt", "4i", 0.4408, 0, 0.266], ["Zn", "2c", 0, 0, 0.5]], "relaxed_in": "r²SCAN", "starting_structure": "a guess, made by putting other elements into another crystal's structure, and relaxing or resizing it with learned potentials"}, "ground_state": {"method": "r²SCAN", "program": "our DFT code", "energy_above_hull_meV_per_atom": 7, "magnetic_order": "none"}, "notes_on_the_results": {"notes": ["Within 1.5 eV of the Fermi level the density of states, per eV and atom and averaged over about 0.1 eV, is highest (0.80) at +1.20 eV. Within 1.5 eV of the Fermi level it is lowest (0.29) at −0.80 eV."]}, "run_times": {"this_property": ["Our DFT code, r²SCAN single point with density of states (10 atoms, 567 k-points, 3,072-point k-mesh for the density of states): 77 s on 16 vCPUs (AMD EPYC)."]}}